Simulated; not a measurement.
{"formula": "Ca3In2NpN6", "space_group": "C2/m", "property": "magnetic ground state among collinear orders", "method": {"name": "r²SCAN", "program": "dft", "known_error": "On compounds of Ce, Yb and the actinides in our tests, it told rightly whether a magnet has a net moment or is an antiferromagnet in 29 of 41, and gave moments to 30 of 43 that have no magnetic order."}, "notes": ["The moments are spins alone, and a site's is that within a sphere whose radius is about 0.4 of its atom's shortest bond.", "A label such as N1 counts that element's sites, in the structure's order.", "The values with spin–orbit coupling rest on a further run, with no atom moved and the spins started along c. All the others leave it out. A small change in an actinide's spin doesn't show that the coupling matters little.", "A partly filled 5f shell has several states in r²SCAN, and a calculation can end in one that is up to 0.1 eV per atom above the lowest, with another gap and another ranking of the magnetic orders.", "The moments on neptunium are the spins alone, without the orbital moment, which opposes the spin and is usually as large or larger. The real moments on neptunium, and their order, may be quite different, or they may vanish.", "r²SCAN puts the filled 5f levels of neptunium too high and the empty ones too low, so the real gap may be much wider than r²SCAN's.", "With spin–orbit coupling a gap in r²SCAN is usually too narrow, so it needn't be nearer the real one than the gap without."], "caution": "Some of these results are doubtful; see the notes after them.", "values": {"magnetic_order": "antiferromagnetic", "kind_of_order_is_decided_in_this_method": false, "net_moment_μB_per_formula_unit": 0.0, "site_moments_μB": {"Np": [1.18, -1.18], "N1": [0.07, -0.07], "N2": [0.06, -0.06]}, "with_spin_orbit": {"sizes_of_spin_moments_μB": {"Np": 1.09}}, "without_it_on_the_same_k_points": {"sizes_of_spin_moments_μB": {"Np": 1.18}}, "list_of_orders": [{"order": "the ground state's order (spins opposed in all of the Np–Np pairs at 5.77 Å, half at 5.80 Å and none at 5.95 Å)", "energy_meV_per_magnetic_atom": -1.0}, {"order": "spins opposed in none of the Np–Np pairs at 5.77 Å, none at 5.80 Å and all at 5.95 Å", "energy_meV_per_magnetic_atom": -0.9}, {"order": "spins opposed in none of the Np–Np pairs at 5.77 Å, all at 5.80 Å and none at 5.95 Å", "energy_meV_per_magnetic_atom": -0.1}, {"order": "parallel spins", "energy_meV_per_magnetic_atom": 0}]}, "structure": {"cell": {"a": 5.767, "b": 10.073, "c": 5.953, "beta": 108.37}, "sites": [["Ca", "2a", 0, 0, 0], ["Ca", "4g", 0, 0.3287, 0], ["In", "4h", 0, 0.1673, 0.5], ["Np", "2d", 0, 0.5, 0.5], ["N", "4i", 0.2658, 0, 0.7237], ["N", "8j", 0.2346, 0.3427, 0.7273]], "relaxed_in": "r²SCAN", "starting_structure": "a calculated one from the Alexandria database"}, "ground_state": {"method": "r²SCAN", "program": "dft", "energy_above_hull_meV_per_atom": 24}, "notes_on_the_results": {"notes": ["By their coarse meshes of k-points, the list's energies can be several meV off.", "The magnetic order is undecided, since the lowest states are too close to rank with confidence. One of them has a net moment of 1.0 μB per formula unit, and the values are for another. Spins are opposed in all of the Np–Np pairs at 5.77 Å and in half at 5.80 Å. The spins form alternating (110) layers, 4.8 Å apart.", "This is the lowest state found from seven collinear starts. The list's distances and energies, per Np, are from rougher runs with fewer k-points, on the structure relaxed from parallel spins. With the full k-points, and relaxed only where that promised a gain, this state lies 0.5 meV per Np below parallel spins. Relaxing this order promised next to no gain, so its structure is the one to which the parallel start relaxed. The gap depends on the order: in r²SCAN and on the same k-points, another state, with a net moment of 1.0 μB per formula unit, has a gap that is 0.10 eV narrower. The list leaves out further states, from +0.1 up."]}}